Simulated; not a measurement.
{"formula": "Co2IO6", "space_group": "P2/m", "property": "orbital make-up of the electronic states", "method": {"name": "r²SCAN+U (U = 2.3 eV on Co), with Löwdin's projections of the states", "program": "our DFT code", "known_error": "In our tests on eleven compounds of Cr to Ni, VASP's U, which acts on other orbitals than our DFT code's, gave the d states 1 to 9 points more of the valence edge, in one made the lowest empty state another band's, and moved the d states' centre up by up to 0.4 eV and the anion's p down by up to 0.6 in the five where those were compared, while another choice of orbitals often changes a share by 10 to 60% of itself."}, "notes": ["Our DFT code projects the states on free atoms' orbitals, made orthogonal by Löwdin's method, and our own script averages over energy, so counts and shares are approximate.", "A shell's centre is the mean energy of the middle 80% of its filled states, over all its element's atoms, and its marks are the means around their 10% and 90% points. Its count includes its share of the bonds, so a formally empty shell has one too.", "What a shell has below the lowest energy that is counted, as in the 2s bands of N, O and F, is left out, so its count can be short.", "Energies are from the valence-band top, and states are counted down to −12 eV. A shell may have gaps between its marks, so its centre is a mean and needn't be a level. Weight in a distant band can pull a mark far out, and the centre too.", "The U lowers the filled states of the shell that it acts on and raises the empty ones, so these figures depend on its size.", "The shares of the highest filled and the lowest empty state are means over any states that are degenerate with them. Those within 0.3 eV can differ, since a flatter band nearby can outweigh that state.", "The rest of the states lies in shells that aren't named, such as most elements' outer s, or in no orbital, as between the atoms. Most metals' empty p shells aren't projected on, so their neighbours' counts and shares take in part of that weight.", "These states are calculated without spin–orbit coupling, which would split I 5p.", "The remaining notes are on the crystal's structure and ground state.", "In our tests on oxides, the gap in r²SCAN with a U missed measured ones by 0.5 eV on average, and was about as often too wide as too narrow.", "r²SCAN+U can choose the wrong magnetic order, or give one to a crystal that really has none.", "With a U, an order of the d orbitals can distort a crystal far more than it really does."], "caution": "The crystal's structure or ground state is in some doubt; see the notes after the results.", "values": {"filled_shells": {"Co 3d": {"electrons_per_atom": 7.0, "centre_eV": -3.46, "lower_mark_eV": -6.7, "upper_mark_eV": -0.4}, "I 5p": {"electrons_per_atom": 1.4, "centre_eV": -6.89, "lower_mark_eV": -7.7, "upper_mark_eV": -4.0}, "O 2p": {"electrons_per_atom": 5.0, "centre_eV": -3.28, "lower_mark_eV": -6.9, "upper_mark_eV": -0.9}}, "shares_within_0.3_eV_of_the_valence_band_top_percent": {"Co 3d": 64, "O 2p": 33, "I 5p": 1, "the rest": 2}, "shares_within_0.3_eV_of_the_conduction_band_bottom_percent": {"Co 3d": 75, "O 2p": 23, "I 5p": 1, "the rest": 2}, "shares_of_the_highest_filled_state_percent": {"Co 3d": 65, "O 2p": 33, "I 5p": 1, "the rest": 1}, "shares_of_the_lowest_empty_state_percent": {"Co 3d": 78, "O 2p": 19, "the rest": 3}}, "structure": {"cell": {"a": 4.777, "b": 8.407, "c": 5.133, "beta": 91.02}, "sites": [["Co", "2i", 0, 0.1932, 0], ["Co", "2l", 0.5, 0.3055, 0.5], ["I", "1c", 0, 0, 0.5], ["I", "1e", 0.5, 0.5, 0], ["O", "2m", 0.1941, 0, 0.8144], ["O", "2n", 0.3001, 0.5, 0.3115], ["O", "4o", 0.2262, 0.163, 0.3531], ["O", "4o", 0.2802, 0.3406, 0.8324]], "relaxed_in": "r²SCAN+U (U = 2.3 eV on Co)", "starting_structure": "a calculated one from the Alexandria database"}, "ground_state": {"method": "r²SCAN+U", "program": "our DFT code", "energy_above_hull_meV_per_atom": 25, "magnetic_order": "antiferromagnetic", "kind_of_order_is_decided_in_this_method": false}, "notes_on_the_results": {"notes": ["The remaining notes are on the crystal's structure and ground state.", "The crystal's relaxation began in space group Pnnm with 18 atoms in the primitive cell, and didn't keep that symmetry.", "The electrons with a U may settle in several states, and this is the lowest that a search found in this cell."]}, "run_times": {"this_property": ["Our DFT code, r²SCAN+U single point with density of states (18 atoms, 144 k-points, 924-point k-mesh for the density of states, spin-polarised): 2.5 min on 16 vCPUs (Intel Xeon)."]}}